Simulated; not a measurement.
{"formula": "In2AsP", "space_group": "I-42d", "property": "shifts of the vibrations at Γ with pressure", "method": {"name": "harmonic modes at Γ, from force constants by displacements in r²SCAN+rVV10, in cells with 2% less and more volume, with the shape and atoms relaxed", "program": "The DFT code, with our own scripts for the modes and their slopes", "known_error": "In our tests on 14 insulators without moments, half of 62 measured slopes, all under 10 cm⁻¹ per GPa, were met within 0.4, and nine in ten within 1.1."}, "notes": ["A Grüneisen parameter is −d ln ν/d ln V, and a slope is that times the frequency over the bulk modulus, both at zero pressure and 0 K.", "In our tests, two codes' Grüneisen parameters differed by up to 0.15 for lines above 170 cm⁻¹, and mostly by up to 0.4 for those from 90 to 150, and none under 90 was compared. For a line near 90 cm⁻¹ that pressure softens fast, they were −5.9 and −4.4.", "Polar modes are taken at their transverse frequencies."], "caution": "The crystal's structure or ground state is in some doubt; see the notes after the results.", "structure": {"cell": {"a": 5.984, "c": 11.958}, "sites": [["In", "8d", 0.2606, 0.25, 0.125], ["As", "4a", 0, 0, 0], ["P", "4b", 0, 0, 0.5]], "relaxed_in": "r²SCAN+rVV10", "starting_structure": "a calculated one from the Alexandria database"}, "values": {"highest_mode_slope_cm-1_per_GPa": 6.9, "highest_mode_gruneisen_parameter": 1.4, "least_gruneisen_parameter_of_modes_from_50_cm-1": -1.9, "modes": [{"frequency_cm-1": 57, "symmetry": "E", "allowed_in": "Raman and infrared", "gruneisen_parameter": -1.9, "slope_cm-1_per_GPa": -1.6, "kinetic_energy_and_motion": "In 75%, As 21%"}, {"frequency_cm-1": 74, "symmetry": "E", "allowed_in": "Raman and infrared", "gruneisen_parameter": -0.4, "slope_cm-1_per_GPa": -0.5, "kinetic_energy_and_motion": "In 86%"}, {"frequency_cm-1": 86, "symmetry": "B1", "allowed_in": "Raman", "gruneisen_parameter": -0.2, "slope_cm-1_per_GPa": -0.3, "kinetic_energy_and_motion": "In 77%, As 19%"}, {"frequency_cm-1": 87, "symmetry": "B2", "allowed_in": "Raman and infrared", "gruneisen_parameter": -0.2, "slope_cm-1_per_GPa": -0.3, "kinetic_energy_and_motion": "In 80%"}, {"frequency_cm-1": 153, "symmetry": "A1", "allowed_in": "Raman", "gruneisen_parameter": 1.2, "slope_cm-1_per_GPa": 2.8, "kinetic_energy_and_motion": "In 100%"}, {"frequency_cm-1": 153, "symmetry": "A2", "allowed_in": "neither Raman nor infrared", "gruneisen_parameter": 1.2, "slope_cm-1_per_GPa": 2.8, "kinetic_energy_and_motion": "In 100%"}, {"frequency_cm-1": 175, "symmetry": "A2", "allowed_in": "neither Raman nor infrared", "gruneisen_parameter": 1.07, "slope_cm-1_per_GPa": 2.9, "kinetic_energy_and_motion": "In 100%"}, {"frequency_cm-1": 204, "symmetry": "E", "allowed_in": "Raman and infrared", "gruneisen_parameter": 1.4, "slope_cm-1_per_GPa": 4.4, "kinetic_energy_and_motion": "As 79%, In 18%; stretches In–As"}, {"frequency_cm-1": 212, "symmetry": "B1", "allowed_in": "Raman", "gruneisen_parameter": 1.43, "slope_cm-1_per_GPa": 4.6, "kinetic_energy_and_motion": "As 81%, In 18%; stretches In–As"}, {"frequency_cm-1": 216, "symmetry": "B2", "allowed_in": "Raman and infrared", "gruneisen_parameter": 1.4, "slope_cm-1_per_GPa": 4.6, "kinetic_energy_and_motion": "As 65%, In 35%; stretches In–As"}, {"frequency_cm-1": 223, "symmetry": "E", "allowed_in": "Raman and infrared", "gruneisen_parameter": 1.46, "slope_cm-1_per_GPa": 5.0, "kinetic_energy_and_motion": "As 70%, In 29%; stretches In–As"}, {"frequency_cm-1": 299, "symmetry": "E", "allowed_in": "Raman and infrared", "gruneisen_parameter": 1.38, "slope_cm-1_per_GPa": 6.3, "kinetic_energy_and_motion": "P 89%; stretches In–P"}, {"frequency_cm-1": 310, "symmetry": "B2", "allowed_in": "Raman and infrared", "gruneisen_parameter": 1.47, "slope_cm-1_per_GPa": 7.0, "kinetic_energy_and_motion": "P 84%, In 16%; stretches In–P"}, {"frequency_cm-1": 321, "symmetry": "B1", "allowed_in": "Raman", "gruneisen_parameter": 1.41, "slope_cm-1_per_GPa": 6.9, "kinetic_energy_and_motion": "P 95%; stretches In–P"}, {"frequency_cm-1": 324, "symmetry": "E", "allowed_in": "Raman and infrared", "gruneisen_parameter": 1.4, "slope_cm-1_per_GPa": 6.9, "kinetic_energy_and_motion": "P 86%; stretches In–P"}], "bulk_modulus_GPa": 65, "percent_change_of_axes_for_1_percent_of_volume": {"a": 0.34, "c": 0.33}}, "ground_state": {"method": "r²SCAN+rVV10", "program": "dft", "energy_above_hull_meV_per_atom": 2, "magnetic_order": "none"}, "notes_on_the_results": {"notes": ["A separate calculation of its harmonic spectrum, by frozen waves, found no imaginary mode at its own wavevectors.", "The remaining notes are on the crystal's structure and ground state.", "At its size, the gap in r²SCAN+rVV10 is typically 20 to 40% too narrow, by our tests, and can be under half the real one."]}, "run_times": {"this_property": ["r²SCAN+rVV10 relaxation in a fixed cell, 5 runs (8 atoms, 200 k-points): from 6 s (1 step) to 10 s (2 steps) on 16 vCPUs (AMD EPYC), summing to 41 s.", "r²SCAN+rVV10 finite-difference Γ-point phonons with their ground state, 4 runs (8 atoms): from 40 s (200 k-points) to 3.6 min (800 k-points) on 16 vCPUs (AMD EPYC), summing to 11 min.", "Together these used 3.2 vCPU-hours."]}}